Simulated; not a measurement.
{"formula": "Ti2InC", "space_group": "P6_3/mmc", "property": "the optical frequencies, with the atoms that move in each", "method": {"name": "lattice dynamics at Γ, starting from the crystal as relaxed in PBE+D3", "program": "our DFT code", "run_in": "PBE+D3", "as_run": ["Our DFT code calculated the vibrations at Γ by perturbation theory in PBE+D3, for the relaxed crystal."], "in_general": "The harmonic frequencies at the zone centre of the primitive cell are calculated in the ground state's own method and magnetic order, for a metal or an insulator. They leave out the longitudinal shift, anharmonicity and the rest of the zone, so they can't show that a crystal is stable. Against 15 or more crystals' measurements, r²SCAN's and HSE06's highest frequency was typically 2 or 3% off, more if soft. Our DFT code gives the force constants, or VASP the forces on displaced atoms, from which our own scripts take them. The scripts impose the crystal's symmetry and the acoustic sum rule, and find the modes."}, "notes": ["Our DFT code calculated the vibrations at Γ by perturbation theory in PBE+D3, for the relaxed crystal."], "values": {"lowest_optical_vibration_at_Γ_in_cm⁻¹": 69, "highest_vibration_at_Γ_without_the_longitudinal_shift_in_cm⁻¹": 650}, "structure": {"cell": {"a": 3.107, "c": 14.01}, "sites": [["Ti", "4f", "1/3", "2/3", 0.5791], ["In", "2c", "1/3", "2/3", 0.25], ["C", "2a", 0, 0, 0]], "relaxed_in": "PBE+D3", "starting_structure": "a calculated one from the Materials Project"}, "notes_on_the_results": {"notes": ["Optical vibrations at Γ in cm⁻¹, each with the element that has the largest share of its kinetic energy: 69 (×2, 100% In), 88 (×2, 89% Ti), 102 (×2, 48% In), 132 (97% In), 151 (89% Ti), 206 (48% In), 267 (×2, 100% Ti), 270 (×2, 100% Ti), 375 (100% Ti), 384 (97% Ti), 594 (89% C), 603 (89% C), 648 (×2, 89% C), 650 (×2, 89% C).", "Each element's frequency in cm⁻¹, if one of its atoms moved in every primitive cell, all in step, with the other atoms held, as a root mean square over sites and directions: Ti 273, In 101 and C 599. That leaves out the forces between an atom and its own copies, the nearest 3.1 Å away, so an atom that moved alone could be far faster. The root mean square of all the frequencies at Γ, with the three acoustic ones as zero, is 360 cm⁻¹."]}, "run_times": {"this_calculation": ["Our DFT code, PBE+D3 DFPT Γ-point phonons with their ground state (8 atoms, 1,024 k-points): 75 s on 16 vCPUs (Intel Xeon)."]}}